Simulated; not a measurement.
{"formula": "Rb3Bi", "space_group": "Fm-3m", "property": "relaxed structure and formation energy", "method": {"name": "r²SCAN+rVV10", "program": "our DFT code", "known_error": "On compounds with a large volume per atom in our tests, it missed measured formation enthalpies by 0.06 eV per atom and volumes by 1.7% on average. Its competing phases and elements may have used any of our builds. Put on one zero, their energies agreed within 0.13 meV per atom in nine of ten, but about one magnetic run in fifty ended in another state."}, "notes": ["A learned potential took the relaxation's first steps, and DFT finished it. No distortion of lower symmetry was looked for, except any that an order of spins or orbitals brings, so the crystal may be unstable against one.", "The values with spin–orbit coupling rest on a further run, with no atom moved. All the others leave it out. In our tests on six compounds, our DFT code and VASP differed by 0.01 eV per atom on average in the coupling's effect on the formation energy.", "The hull is built from a list of measured and predicted phases of these elements, in the same method. Most of those were relaxed by a learned potential and then loosely by DFT, which in a few left the potential's cell as it was.", "Without spin–orbit coupling, which lowers free atoms of Tl, Pb, Bi and Po, the cohesive energy is too high.", "A label such as Rb1 counts that element's sites, in the structure's order.", "The formation energy is relative to bcc Rb and rhombohedral Bi.", "Its two gaps alone don't show whether spin–orbit coupling has inverted the bands.", "Without spin–orbit coupling, the gap in r²SCAN+rVV10 of a compound of Pb, Bi or Po can be far wider than the real one, as it is in PbTe and Bi₂Te₃.", "With spin–orbit coupling a gap in r²SCAN+rVV10 is usually too narrow, unless the bands are inverted, so it needn't be nearer the real one than the gap without."], "caution": "Some of these results are doubtful; see the notes after them.", "values": {"formation_energy_eV_per_atom": -0.48, "energy_above_hull_meV_per_atom": 0, "cohesive_energy_eV_per_atom": 1.74, "band_gap_eV": 0.6, "gap_is_direct": false, "least_direct_gap_eV": 0.76, "density_g_per_cm3": 4.4, "volume_Å3_per_atom": 43.95, "magnetic_order": "none", "formation_energy_with_spin_orbit_eV_per_atom": -0.468, "band_gap_with_spin_orbit_eV": 0.22, "least_direct_gap_with_spin_orbit_eV": 0.37, "dimensions_of_bonding": 3, "is_polar": false, "nearest_neighbours_Å": {"Rb–Bi": 3.85, "Rb–Rb": 3.85}, "neighbours": {"Rb1": "8 Rb at 3.85 Å and 6 Bi at 4.45 Å", "Rb2": "4 Bi at 3.85 Å and 10 Rb (4 at 3.85 and 6 at 4.45 Å)", "Bi": "14 Rb (8 at 3.85 and 6 at 4.45 Å)"}, "lowest_mixture_of_other_formulas": [{"formula": "Rb5Bi2", "space_group": "Ibam", "share_of_atoms": 0.875, "formation_energy_eV_per_atom": -0.435, "structure_is_from": "Alexandria"}, {"formula": "Rb", "share_of_atoms": 0.125}], "energy_above_that_mixture_meV_per_atom": -100}, "measured": ["The measured melting point is 915 ± 20 K (assessed by the Alloy Phase Diagram Program).", "Measured: density 4.27 g/cm³ (cubic, X-ray density)."], "structure": {"cell": {"a": 8.893}, "sites": [["Rb", "4a", 0, 0, 0], ["Rb", "8c", 0.25, 0.25, 0.25], ["Bi", "4b", 0.5, 0.5, 0.5]], "relaxed_in": "r²SCAN+rVV10", "before_relaxation": {"source": "a calculated one from the Materials Project", "space_group": "Fm-3m", "cell": {"a": 9.017}, "sites": [["Rb", "4a", 0, 0, 0], ["Rb", "8c", 0.25, 0.25, 0.25], ["Bi", "4b", 0.5, 0.5, 0.5]]}}, "notes_on_the_results": {"notes": ["With a gap as narrow as this crystal's, r²SCAN+rVV10 can put the wrong valley lowest, as it does in Ge.", "Another structure of this formula, one built by analogy with a form of K₃Bi, in space group P6_3cm, lies 2 meV per atom above the crystal, which counts as a tie, and its volume is about 14% larger.", "The relaxed crystal is itself among the listed phases, one from the Materials Project, and the Materials Project or the COD lists a sample in its space group.", "No moments survive from a start with parallel spins.", "The band gap is indirect, from X to Γ. The least direct gap lies at Γ."]}, "run_times": {"relaxation_and_ground_state": ["Our DFT code, r²SCAN+rVV10 single point, 2 runs (4 atoms, 4×4×4 k-mesh): 3 s and 6 s (spin-polarised) on 4 vCPUs (Intel Xeon).", "Our DFT code, r²SCAN+rVV10 relaxation, 2 runs (4 atoms): 6 s (6×6×6 k-mesh, 2 steps) and 8 s (5×5×5 k-mesh, 5 steps) on 4 vCPUs (Intel Xeon).", "Our DFT code, r²SCAN+rVV10 single point with band energies, 2 runs (4 atoms, 5×5×5 k-mesh): 3 s (bands at 47 k-points) and 4 s (bands at 11 k-points) on 4 vCPUs.", "Our DFT code, r²SCAN+rVV10+SOC single point with band energies, 2 runs (4 atoms, 4×4×4 k-mesh): 9 s (bands at 7 k-points) and 11 s (with a search for the band edges over many further k-points) on 4 vCPUs (Intel Xeon).", "Together these used 3.3 vCPU-minutes."]}}